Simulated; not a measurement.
{"formula": "ZrO", "space_group": "P-62m", "property": "electron–phonon coupling and superconductivity", "method": {"name": "An attempt at harmonic phonons and their coupling to the electrons by linear response in r²SCAN, without spin–orbit coupling, and then at the isotropic Eliashberg equations, with an assumed μ* of 0.13, the conventional value (arXiv:cond-mat/9604124), which we take at the phonons' root mean square energy", "program": "dft"}, "notes": ["The DFT code relaxed the crystal again in r²SCAN, where its volume is the same. Linear response gave its harmonic phonons and their coupling to the electrons, on a mesh that stands for a supercell 13 Å wide. The electrons' smearing of 0.4 eV, with which the phonons were calculated, can hide a weak charge-density wave."], "caution": "Some of these results are doubtful; see the notes after them.", "values": {"electron_phonon_coupling_lambda": null, "superconducting_temperature_K": null}, "structure": {"cell": {"a": 5.283, "c": 3.195}, "sites": [["Zr", "1a", 0, 0, 0], ["Zr", "2d", "1/3", "2/3", 0.5], ["O", "3f", 0.4058, 0, 0]], "relaxed_in": "r²SCAN", "starting_structure": "a calculated one from the Materials Cloud three-dimensional crystals database, as copied in the data set Massive Atomic Diversity"}, "ground_state": {"method": "r²SCAN", "program": "dft", "energy_above_hull_meV_per_atom": 0, "magnetic_order": "none"}, "notes_on_the_results": {"notes": ["No value is given. It is a semimetal or a poor metal, with a plasma energy of 0.8 eV in r²SCAN, whose few carriers depend too much on the functional and the mesh.", "The run's numbers follow all the same. They may be far off.", "Coupling: λ = 0.06, with 0.03 states per eV per atom at r²SCAN's Fermi level. The phonons that couple have a logarithmic mean of 12.1 meV and a root mean square of 32.0 meV, so λ⟨ω²⟩ = 57 meV². That product goes inversely as the mass of the atoms that move, so it weighs light atoms most, and compares the strength of scattering only between crystals of like masses. The highest phonon is 65.8 meV.", "Phonons under 8.3 meV give half of λ. By wavevector, the 1% of the zone that couples most strongly gives half. The three lowest of the 18 branches give 65%. By the atoms that move, Zr gives 0.04 and O gives 0.02.", "Transition: the isotropic Eliashberg equations give none down to 0.1 K with an assumed repulsion of μ* = 0.13, or even 0.10.", "The coupling makes the electrons 1 + λ = 1.06 times as heavy, and with that their heat capacity over the temperature is γ = 0.15 mJ/(mol K²) per formula unit. The bands alone give a plasma energy of E = 0.8 eV and a Fermi speed of v = 0.32 × 10⁶ m/s, in the mean over directions. With no isotropic transition, no gap, penetration depth or coherence length is given.", "With an eighth of the points on the mesh for the Fermi surface, λ comes out 22% lower. That is usually mostly the coarser mesh's own error, and no error bar. The full mesh's density of states is within 3% of the converged one. The phonons' own mesh wasn't refined. The phonons were calculated directly at only some of the wavevectors that would double the primitive cell, so an instability there could be missed. They are only interpolated at q = (0.5, 0, 0) and q = (0.5, 0, 0.5) in the reciprocal axes of the cell that is given.", "The remaining notes are on the crystal's structure and ground state.", "The ground state's bands, in r²SCAN, touch or overlap only slightly, and that functional can close a real gap."], "on_the_method": {"known_error": "In our tests on 39 superconductors it gave 0.3 to 5.5 times the measured transition temperature, and typically 1.3 times, on 20 its λ was typically 1.5 times the value inferred from experiment, and a few metals that hardly superconduct, or don't, got transitions of up to 12 K. Those runs had passed the checks that this one failed."}}, "run_times": {"this_property": ["r²SCAN single point, 2 runs (6 atoms): 5 s (175 k-points) and 14 s (1,600 k-points) on 4 vCPUs (AMD EPYC).", "r²SCAN relaxation (6 atoms, 588 k-points, 4 steps): 10 s on 4 vCPUs (AMD EPYC).", "r²SCAN DFPT electron–phonon coupling with its ground state, Boltzmann resistivity and Eliashberg equations (6 atoms, 972 k-points, 36-point q-mesh, 18,432-point fine k- and q-mesh): 60 min on 60 vCPUs (Intel Xeon).", "Together these used 60 vCPU-hours."]}}